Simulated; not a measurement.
{"formula": "ZrP2S7", "space_group": "Fddd", "property": "surface energy and band edges", "of": {"face": "(1 0 0)", "termination": "S, with S at 0.37 Å and S at 1.41 Å beneath it as cut"}, "method": {"name": "r²SCAN+rVV10 on a slab, with HSE06 for the band edges that are marked so", "program": "dft", "known_error": "In our tests on ten faces, ionisation energies were on average 0.4 eV off in HSE06 and 0.8 in r²SCAN, and up to 1.1 and 1.7 too low (MgO), and seven faces' affinities 0.3 and 0.4 eV off on average, and up to 0.9 and 1.2; the surface energy is untested."}, "notes": ["The band edges are the crystal's own, and leave out the face's states in the gap.", "The cut isn't flat, but goes round some atoms.", "The cut breaks 3.6 Zr–S (2.70 to 2.74 Å) bonds per nm², for the two new faces together.", "The slab is bare and stoichiometric. A learned potential (PET-OMat) chose its cut and starting positions, from which r²SCAN+rVV10 relaxed it, with its middle held. A reconstruction may have been missed.", "The remaining notes are on the crystal's structure and ground state.", "The gap in r²SCAN+rVV10 is typically 20 to 30% too narrow, by our tests."], "structure": {"origin_choice": 2, "cell": {"a": 8.622, "b": 14.912, "c": 29.794}, "sites": [["Zr", "16g", 0.125, 0.125, 0.0152], ["P", "32h", 0.1294, 0.317, 0.182], ["S", "16f", 0.125, 0.4011, 0.125], ["S", "32h", 0.0318, 0.2836, 0.4242], ["S", "32h", 0.0751, 0.0039, 0.9474], ["S", "32h", 0.0889, 0.3441, 0.732]], "relaxed_in": "r²SCAN+rVV10", "starting_structure": "a calculated one from the Materials Project", "slab": {"atoms": 200, "thickness_A": 21.6, "surface_cell": {"a": 14.91, "b": 16.66, "gamma": 116.6}}}, "values": {"surface_energy_J_per_m2": 0.28, "ionisation_energy_eV": 6.52, "electron_affinity_eV": 4.67, "ionisation_energy_hse06_eV": 6.9, "electron_affinity_hse06_eV": 4.39, "gap_at_face_eV": 1.55, "filled_surface_states_above_valence_top_eV": 0.3, "tensile_surface_stress_averaged_over_directions_N_per_m": 0.1, "outer_atoms_move_out_from_slab_middle_A": {"S": -0.29}}, "ground_state": {"method": "r²SCAN+rVV10", "program": "dft", "energy_above_hull_meV_per_atom": 0, "magnetic_order": "none"}, "run_times": {"this_property": ["The learned potential PET-OMat, first guess at the structure, which DFT may not use (40 atoms): 11 s on 4 vCPUs (AMD EPYC).", "The learned potential PET-OMat, screening and relaxations of candidate slabs, 4 runs: from 3.3 min (at most 128 atoms, 1 face) to 12 min (at most 128 atoms, 13 faces) on 16 vCPUs, summing to 23 min.", "r²SCAN+rVV10 relaxation in a fixed cell, 6 runs (cell with vacuum): from 94 s (80 atoms, 4 k-points, 8 steps) to 7.8 min (200 atoms, 4 k-points, 8 steps) on 16 vCPUs (AMD EPYC), summing to 22 min.", "r²SCAN+rVV10 single point, 12 runs: from 12 s (40 atoms, 24 k-points) to 3.0 min (200 atoms, 4 k-points, cell with vacuum) on 16 vCPUs (AMD EPYC), summing to 13 min.", "r²SCAN+rVV10 single point with band energies, 4 runs: from 13 s (40 atoms, 15 k-points, bands at 1 k-point) to 8.0 min (200 atoms, 4 k-points, bands at 14 k-points, cell with vacuum) on 16 vCPUs (AMD EPYC), summing to 19 min.", "HSE06 single point with band energies (40 atoms, 9 k-points, bands at 3 k-points): 41 s on 32 vCPUs (AMD EPYC).", "HSE06 single point, 2 runs (cell with vacuum): 31 min (80 atoms, 2 k-points) and 41 min (120 atoms, 1 k-point) on 32 vCPUs.", "HSE06 single point (120 atoms, 1 k-point, cell with vacuum): 9.6 min on 16 vCPUs (AMD EPYC).", "Together these used 62 vCPU-hours.", "These runs were for 3 cuts of its faces together."]}}